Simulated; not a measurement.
{"material": "amorphous SiO₂/largely crystalline HfO₂ with an oxide layer of Mo, at 10.9×10¹⁴ cations/cm²", "family": "thinner and thicker dipole layers between amorphous silica and largely crystalline hafnia", "design": {"dopant": "Mo", "codopant": null, "share": 50, "cations": 12}, "added_cations_1e14_per_cm2": {"Mo": 10.88}, "method": "Learned potentials made this structure. NEP89 quenched the two films, and PET-MAD relaxed them, and then, with every mass set to 25 u, melted the middle of the stack at 5000 K, held it at 3200 K for 4.5 ps, cooled it to 1400 K in 9 ps and then to 100 K, and relaxed it. r²SCAN at 500 eV (PAW, Γ point, dipole correction) then relaxed it for up to 12 steps, towards 0.12 eV/Å. Atoms tagged 0 stayed where the potentials put them, and those tagged 2 moved as one body. The undoped stacks' and crystalline oxides' values were calculated beforehand in the DFT code, with the same PAW files. A threshold shift is the vacuum step of a blank, which is the same stack with a layer of HfO₂, less this stack's. The blank's layer has as many cations as this one. What HSE06 adds to the blank is taken from a blank with eight. No cell was tested for whether bonds still join the silica to the hafnia.", "check_against_measurements": "At this dose the method failed its check. With La, Al and Y, mean shifts from the blank were 0.37 V off, where predicting no shift gives 0.29, though the three came out in the measured order. From the stack with no layer, which wasn't the check's zero, they were 0.20 V off. The measured values were interpolated or scaled from other doses, and the other elements and quantities are unchecked at this one. No measured shift was compared for Mo.", "limits": "There is no silicon channel, gate metal or fixed charge, and the layer was put at the interface by hand. The potentials have no explicit long-range electrostatics. PET-MAD's energies favour large dipoles more than r²SCAN's do, so it probably exaggerates differences between layers. The slab's free faces can set its gap. The melt's height is fixed by an assumed volume for each oxide, which the added thickness mostly repeats.", "note": "This is one small glass. Its step scatters from glass to glass by 0.6 to 1.2 V, depending on the layer, so only the mean of many is a prediction. A state's shares are as the DFT code divides it among the atoms, and another division would give other shares.", "zero_of_the_shifts": "The blank only adds HfO₂ to HfO₂, which should shift nothing, yet its vacuum step lies 0.41 ± 0.05 V from that of the stack with no layer, for an unknown cause. So the zero of these shifts is unsure by about that much, and those from the blank were mostly more negative than the measured ones.", "threshold_shift_of_all_cells_V": {"mean": -0.455, "standard_error": 0.092, "cells": 126, "mean_from_the_stack_with_no_layer": -0.041}, "r2SCAN": {"vacuum_step_hafnia_less_silica_eV": 0.005, "slab_gap_eV": 1.849, "highest_filled_state_shares": {"Si": 0.0, "O": 0.96, "Hf": 0.04, "Mo": 0.0}, "lowest_empty_state_shares": {"Si": 0.01, "O": 0.4, "Hf": 0.0, "Mo": 0.59}, "threshold_shift_V": -2.15, "largest_force_left_eV_per_angstrom": 0.107, "dopants": {"Mo": {"effective_coordination_number": 3.87, "oxygen_bond_angstrom": 1.779, "share_of_its_oxygens_on_Si": 0.1, "share_of_its_oxygens_on_Hf": 0.26}}, "Si_O_Si_bridges": 45, "oxygens_on_one_Si": 5, "O_O_bonds": 0}, "structure_from_the_learned_potentials": {"cell_angstrom": [10.5, 10.5, 33.0], "elements": "Si O O Si O O Si O O O O O O O O O O O Si Si O Si O O O O Si Si O O Si O O Si Si O Si O Si Si O O O O Si Si O O O O O O O Si Si O O O Si Si Si O O Si O O O Si O O O Si O Hf Hf O Hf O O O Hf O O Hf O O O O O O Hf Hf Hf O O O O Hf O Hf Hf O O Hf Hf O O Hf O Hf Hf O Hf O Hf O Hf O O O O O Hf O O Hf O O O Hf O O O O O O O O O O O Hf O Hf O O Mo O O O O Mo O O O Mo O O O O O O O Mo O O Mo O O O O Mo Mo O O O Mo O Mo O O O O Mo O O O O O O Mo Mo", "tags": "110110010111001001101111011001000100010100000111100100100011011010001010111222122112212221121211222211121221122221121111221122121121211221221112111111111111111111111111111111111111111111111111", "positions_angstrom": [[4.374, 9.926, 11.525], [3.417, 6.731, 9.817], [6.627, 9.704, 5.457], [10.046, 0.87, 11.212], [7.616, 6.343, 12.247], [6.718, 4.893, 7.651], [4.509, 2.993, 8.364], [5.889, 2.898, 9.195], [7.6, 8.615, 7.749], [0.643, 1.054, 12.407], [5.132, 5.873, 11.553], [7.066, 9.799, 10.052], [5.556, 5.339, 5.314], [1.045, 4.351, 5.975], [4.203, 9.862, 9.923], [8.348, 3.036, 8.314], [1.243, 9.675, 5.588], [7.309, 4.733, 10.271], [0.343, 5.964, 9.315], [0.204, 8.68, 6.364], [4.226, 8.354, 11.885], [7.299, 10.143, 11.622], [3.21, 0.385, 12.075], [0.818, 7.379, 10.009], [4.457, 6.346, 7.433], [8.514, 0.72, 11.716], [3.853, 6.862, 11.378], [7.862, 9.688, 6.534], [9.864, 2.401, 6.277], [0.847, 4.752, 10.272], [4.021, 10.445, 8.474], [7.293, 3.114, 5.866], [2.915, 6.08, 5.341], [0.883, 3.144, 9.927], [3.371, 5.82, 8.496], [4.822, 3.277, 6.785], [7.117, 3.914, 8.895], [0.118, 10.093, 10.342], [1.555, 5.878, 6.23], [6.664, 6.03, 10.988], [3.652, 4.265, 8.914], [3.831, 10.454, 5.353], [1.917, 5.953, 7.811], [3.85, 1.557, 8.563], [6.113, 4.17, 6.312], [2.156, 1.592, 12.138], [6.573, 7.223, 9.878], [9.676, 5.841, 8.345], [5.785, 0.044, 12.071], [1.891, 1.73, 6.206], [5.171, 9.845, 7.492], [2.637, 2.547, 13.37], [8.015, 0.734, 7.022], [0.844, 2.901, 6.711], [8.254, 7.504, 13.16], [9.223, 9.119, 5.856], [2.683, 10.059, 7.638], [0.941, 3.118, 8.324], [10.45, 8.699, 9.527], [7.505, 8.42, 9.326], [2.395, 0.167, 6.151], [9.895, 7.268, 13.059], [7.803, 8.918, 12.543], [8.362, 2.306, 6.843], [2.125, 2.489, 10.77], [4.749, 7.971, 5.434], [0.517, 7.113, 5.973], [4.431, 6.442, 5.819], [8.983, 8.162, 9.893], [0.293, 8.938, 7.971], [10.099, 2.261, 10.374], [5.069, 9.499, 5.893], [0.664, 4.174, 18.89], [6.518, 2.029, 23.528], [9.0, 7.243, 22.427], [3.695, 9.002, 25.867], [4.812, 7.254, 26.156], [6.177, 0.251, 27.628], [2.559, 7.106, 20.289], [3.693, 5.507, 25.867], [4.81, 0.252, 26.153], [10.468, 8.975, 18.439], [2.382, 2.096, 19.009], [7.476, 8.996, 27.256], [3.695, 2.005, 25.865], [10.32, 7.326, 24.065], [8.945, 5.5, 25.868], [6.221, 1.997, 25.669], [8.62, 0.246, 27.678], [6.212, 4.688, 19.222], [1.108, 9.069, 23.515], [2.227, 9.001, 27.26], [1.102, 5.466, 23.604], [3.371, 3.754, 27.679], [2.311, 3.853, 23.664], [4.298, 3.488, 20.17], [8.62, 3.745, 27.677], [4.81, 3.755, 26.153], [8.625, 7.248, 27.684], [7.472, 1.996, 27.254], [3.811, 7.368, 21.792], [5.094, 0.207, 24.087], [6.831, 2.091, 17.815], [2.224, 2.003, 27.255], [3.771, 0.249, 22.496], [0.928, 3.753, 27.629], [8.947, 8.996, 25.867], [1.157, 8.423, 20.165], [4.959, 9.061, 22.088], [10.064, 7.248, 26.159], [10.06, 3.748, 26.154], [0.976, 8.991, 25.676], [7.475, 5.497, 27.256], [10.413, 0.185, 23.976], [6.395, 8.946, 23.54], [3.376, 7.255, 27.686], [1.115, 1.929, 23.512], [7.397, 5.916, 21.715], [2.343, 9.761, 19.05], [0.73, 3.267, 15.387], [6.223, 8.994, 25.672], [6.183, 7.248, 27.63], [3.81, 3.564, 22.303], [2.606, 1.859, 22.062], [6.178, 3.751, 27.628], [2.224, 5.503, 27.259], [2.297, 7.041, 23.198], [0.971, 1.996, 25.671], [7.545, 3.857, 23.531], [9.137, 3.618, 22.221], [6.222, 5.498, 25.671], [7.594, 7.223, 23.866], [0.973, 5.497, 25.674], [10.277, 3.684, 24.058], [6.664, 0.152, 20.021], [3.371, 0.254, 27.678], [8.944, 1.996, 25.864], [0.84, 0.796, 17.451], [0.933, 7.248, 27.635], [0.929, 0.253, 27.629], [7.462, 0.219, 23.288], [6.233, 5.558, 23.538], [5.057, 7.265, 23.986], [10.061, 0.247, 26.154], [2.115, 4.343, 21.07], [9.941, 9.42, 15.787], [7.901, 0.203, 21.215], [7.754, 8.811, 21.819], [9.192, 1.713, 16.551], [3.051, 4.777, 15.386], [5.063, 3.756, 24.01], [1.237, 7.343, 13.33], [5.079, 1.908, 22.177], [0.742, 6.25, 17.363], [8.823, 4.565, 17.437], [9.795, 5.236, 18.979], [4.683, 5.485, 22.119], [7.338, 3.357, 15.297], [8.904, 4.334, 20.199], [8.012, 6.719, 18.951], [1.551, 6.789, 14.939], [2.398, 9.279, 21.766], [1.629, 8.956, 13.303], [9.852, 10.177, 17.29], [10.399, 6.681, 19.846], [5.31, 7.24, 20.116], [2.667, 0.36, 17.709], [6.061, 0.58, 15.792], [9.388, 0.156, 20.397], [2.522, 6.462, 12.284], [2.408, 0.154, 23.93], [2.382, 3.121, 15.119], [6.231, 0.228, 17.417], [6.083, 8.806, 17.097], [2.844, 9.89, 16.352], [5.884, 6.011, 16.432], [8.036, 3.004, 16.788], [3.04, 4.866, 18.027], [6.678, 6.135, 19.948], [4.591, 0.511, 18.147], [3.23, 7.442, 17.122], [10.48, 8.544, 21.832], [10.081, 5.496, 22.261], [2.35, 6.067, 16.767], [10.456, 2.247, 21.967], [3.048, 2.046, 16.317], [7.758, 7.426, 14.7], [7.775, 2.062, 21.752], [4.9, 7.807, 14.645], [8.074, 10.26, 17.769], [2.717, 3.738, 19.491], [6.158, 7.528, 15.743]]}, "structure_after_r2SCAN": {"cell_angstrom": [10.5, 10.5, 33.0], "elements": "Si O O Si O O Si O O O O O O O O O O O Si Si O Si O O O O Si Si O O Si O O Si Si O Si O Si Si O O O O Si Si O O O O O O O Si Si O O O Si Si Si O O Si O O O Si O O O Si O Hf Hf O Hf O O O Hf O O Hf O O O O O O Hf Hf Hf O O O O Hf O Hf Hf O O Hf Hf O O Hf O Hf Hf O Hf O Hf O Hf O O O O O Hf O O Hf O O O Hf O O O O O O O O O O O Hf O Hf O O Mo O O O O Mo O O O Mo O O O O O O O Mo O O Mo O O O O Mo Mo O O O Mo O Mo O O O O Mo O O O O O O Mo Mo", "tags": "110110010111001001101111011001000100010100000111100100100011011010001010111222122112212221121211222211121221122221121111221122121121211221221112111111111111111111111111111111111111111111111111", "positions_angstrom": [[4.408, 9.885, 11.517], [3.427, 6.728, 9.814], [6.627, 9.704, 5.457], [10.049, 0.831, 11.225], [7.636, 6.313, 12.246], [6.718, 4.893, 7.651], [4.509, 2.993, 8.364], [5.89, 2.898, 9.186], [7.6, 8.615, 7.749], [0.668, 1.016, 12.391], [5.136, 5.841, 11.55], [7.138, 9.766, 10.084], [5.556, 5.339, 5.314], [1.045, 4.351, 5.975], [4.252, 9.84, 9.907], [8.348, 3.036, 8.314], [1.243, 9.675, 5.588], [7.313, 4.726, 10.268], [0.344, 5.923, 9.308], [0.204, 8.68, 6.364], [4.237, 8.318, 11.876], [7.345, 10.081, 11.669], [3.232, 0.349, 12.023], [0.828, 7.343, 9.98], [4.457, 6.346, 7.433], [8.534, 0.682, 11.763], [3.855, 6.828, 11.383], [7.862, 9.688, 6.534], [9.864, 2.401, 6.277], [0.826, 4.714, 10.281], [4.021, 10.445, 8.474], [7.293, 3.114, 5.866], [2.915, 6.08, 5.341], [0.865, 3.109, 9.925], [3.371, 5.82, 8.496], [4.822, 3.277, 6.785], [7.117, 3.914, 8.895], [0.094, 10.044, 10.35], [1.555, 5.878, 6.23], [6.669, 6.015, 11.0], [3.652, 4.265, 8.914], [3.831, 10.454, 5.353], [1.917, 5.953, 7.811], [3.85, 1.557, 8.563], [6.113, 4.17, 6.312], [2.176, 1.548, 12.093], [6.569, 7.21, 9.886], [9.698, 5.786, 8.317], [5.819, -0.039, 12.092], [1.891, 1.73, 6.206], [5.171, 9.845, 7.492], [2.661, 2.522, 13.287], [8.015, 0.734, 7.022], [0.844, 2.901, 6.711], [8.334, 7.432, 13.177], [9.223, 9.119, 5.856], [2.683, 10.059, 7.638], [0.941, 3.118, 8.324], [10.448, 8.657, 9.522], [7.517, 8.392, 9.329], [2.395, 0.167, 6.151], [9.963, 7.165, 13.05], [7.89, 8.859, 12.571], [8.362, 2.306, 6.843], [2.122, 2.434, 10.718], [4.749, 7.971, 5.434], [0.517, 7.113, 5.973], [4.431, 6.442, 5.819], [8.996, 8.075, 9.862], [0.293, 8.938, 7.971], [10.09, 2.212, 10.364], [5.069, 9.499, 5.893], [0.815, 3.897, 18.666], [6.634, 1.443, 23.246], [9.137, 6.681, 22.108], [3.81, 8.418, 25.58], [4.928, 6.67, 25.868], [6.293, -0.333, 27.341], [2.582, 6.614, 20.0], [3.809, 4.924, 25.58], [4.926, -0.331, 25.866], [10.645, 8.609, 18.103], [2.385, 1.721, 18.751], [7.591, 8.412, 26.969], [3.81, 1.421, 25.578], [10.429, 6.745, 23.764], [9.061, 4.916, 25.58], [6.337, 1.413, 25.382], [8.735, -0.337, 27.391], [6.297, 4.126, 18.902], [1.215, 8.514, 23.255], [2.343, 8.417, 26.973], [1.208, 4.891, 23.321], [3.486, 3.171, 27.392], [2.427, 3.287, 23.419], [4.384, 2.96, 19.93], [8.735, 3.161, 27.39], [4.925, 3.172, 25.866], [8.74, 6.665, 27.397], [7.588, 1.412, 26.967], [3.894, 6.802, 21.496], [5.222, -0.374, 23.793], [7.14, 1.704, 17.645], [2.34, 1.419, 26.968], [3.877, -0.314, 22.231], [1.044, 3.17, 27.342], [9.062, 8.412, 25.58], [1.249, 7.99, 19.895], [5.052, 8.482, 21.8], [10.179, 6.664, 25.872], [10.175, 3.164, 25.867], [1.091, 8.408, 25.389], [7.59, 4.914, 26.969], [10.518, -0.383, 23.68], [6.498, 8.367, 23.257], [3.492, 6.672, 27.399], [1.213, 1.37, 23.228], [7.479, 5.358, 21.395], [2.49, 9.359, 18.769], [0.956, 3.154, 15.526], [6.339, 8.411, 25.385], [6.298, 6.665, 27.342], [3.925, 2.998, 22.069], [2.72, 1.31, 21.806], [6.294, 3.168, 27.34], [2.34, 4.92, 26.972], [2.403, 6.463, 22.897], [1.087, 1.413, 25.384], [7.648, 3.28, 23.211], [9.246, 3.057, 21.923], [6.338, 4.915, 25.384], [7.711, 6.654, 23.54], [1.088, 4.913, 25.386], [10.379, 3.107, 23.756], [6.86, -0.381, 19.6], [3.486, -0.329, 27.391], [9.06, 1.412, 25.576], [1.067, 0.381, 17.088], [1.049, 6.664, 27.348], [1.044, -0.331, 27.342], [7.578, -0.366, 22.968], [6.347, 4.991, 23.252], [5.173, 6.693, 23.692], [10.176, -0.336, 25.867], [2.218, 3.874, 20.883], [10.194, 9.014, 15.408], [8.028, -0.379, 20.907], [7.848, 8.257, 21.483], [9.422, 1.336, 16.218], [3.279, 4.65, 15.252], [5.187, 3.176, 23.724], [1.302, 7.31, 13.384], [5.198, 1.335, 21.895], [0.99, 6.04, 17.294], [9.036, 4.193, 17.116], [9.86, 4.831, 18.742], [4.784, 4.921, 21.843], [7.484, 2.916, 15.06], [9.006, 3.805, 19.882], [8.032, 6.206, 18.648], [1.759, 6.738, 14.946], [2.485, 8.755, 21.476], [1.709, 8.918, 13.292], [10.067, 9.782, 16.914], [10.345, 6.299, 19.65], [5.322, 6.636, 19.798], [2.88, 0.018, 17.504], [6.173, 0.147, 15.742], [9.553, -0.415, 20.179], [2.517, 6.422, 12.262], [2.526, -0.415, 23.663], [2.569, 2.987, 15.08], [6.397, -0.133, 17.382], [6.141, 8.458, 17.186], [3.214, 9.591, 16.146], [6.039, 5.687, 16.338], [8.256, 2.6, 16.523], [3.216, 4.494, 17.864], [6.725, 5.574, 19.654], [4.74, 0.331, 18.037], [3.52, 7.161, 17.153], [10.586, 8.021, 21.575], [10.185, 4.923, 21.967], [2.599, 5.83, 16.721], [10.583, 1.715, 21.656], [3.297, 1.807, 16.125], [7.857, 7.302, 14.718], [7.903, 1.456, 21.447], [5.025, 7.528, 14.64], [8.294, 9.868, 17.336], [2.81, 3.324, 19.292], [6.26, 7.256, 15.763]]}, "run_times": ["melt and quench of 2 cells with the learned potential PET-MAD, 64 runs (192 atoms): 2,609 to 7,186 s each on 4 vCPUs (AMD EPYC, Intel Xeon).", "r²SCAN relaxation, 127 runs (192 atoms): 134 to 1,825 s each on 16 vCPUs (AMD EPYC, Intel Xeon).", "HSE06 single point, 4 runs (192 atoms): 673 to 874 s each on 16 vCPUs (AMD EPYC)."]}